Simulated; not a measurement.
{"material": "amorphous Si₇₈Ca₂₂ oxynitride with 70% N", "family": "silicate glasses and oxynitrides", "design": {"base": "Si", "second": "Ca", "second_percent": 22, "third": null, "third_percent": 0, "fourth": null, "fourth_percent": 0, "nitrogen": 70}, "nominal_atomic_percent": {"Ca": 9.49, "N": 39.81, "O": 17.06, "Si": 33.64}, "method": "One cell of this glass, which learned potentials quenched from the melt and DFT then relaxed. One cell's values scatter about the glass's. Springs kept the hot anions from pairing. So fast a quench leaves more disorder than a real glass has, and the composition may really crystallise or unmix. VASP then calculated the cells in r²SCAN+rVV10 at one k-point, without spin. A cell counts as relaxed if no force is over 0.15 eV/Å. A learned potential proposes how the ions follow a strain or a field, and directions in which it slides are pinned. That can leave one cell's modulus a fifth too high. The moduli are Voigt's averages, an upper bound. Neighbours are counted within 1.32 times the cation's usual distance to its three nearest anions, and their means are over the cations. The mean bond length averages each kind of bond's median. The formation energy is from the elements' crystals and molecules, whose runs had their own cutoff and k-meshes, with no correction. The electrons' responses are plain r²SCAN's. The spectrum is of independent electrons on a finer mesh, with the empty bands raised by HSE06's shift. Tauc's line is fitted where α is 30,000 to 200,000 per cm, and no gap is given where it ends well below the cells' lowest transitions. The index is at 633 nm, from ε∞ in a finite field, with that spectrum's dispersion.", "check_against_measurements": {"summary": "Against measurements on dense films and bulk glasses of oxides and oxynitrides, this method's mean error, and its root-mean-square error in a change, were: density 1% low and 5% (45 cases); Young's modulus 18% low and 21% (29 cases); index 1% high and 3% (34 cases); dielectric constant κ 3% low and 37% (76 cases); Tauc gap 13% low and 23% (31 cases, and 1 with no value). Over amorphous materials of all sorts, they were 1% high and 2% for 50 bond lengths, and 1% high and 13% for 53 coordination numbers. No formation energy or thermal conductivity was compared.", "properties": {"density": {"bar": "met", "least_change_taken_as_resolved": "12%"}, "Young's modulus": {"bar": "missed, with an error in a change of 21% (23% among films), against a bar of 11% and 64% for predicting no change", "least_change_taken_as_resolved": "26%"}, "refractive index": {"bar": "missed, with an error in a change of 4.1% among films, against a bar of 3.5% and 19% for predicting no change", "least_change_taken_as_resolved": "7%"}, "dielectric constant κ": {"bar": "missed, with an error in a change of 37% (45% among films), against a bar of 15% and 90% for predicting no change", "least_change_taken_as_resolved": "45%"}, "Tauc gap": {"bar": "missed, with an error in a change of 23%, against a bar of 9% and 39% for predicting no change", "least_change_taken_as_resolved": "26%"}, "mean bond length": {"bar": "missed, with an error in a change of 2.7% among films, against a bar of 2% and 22% for predicting no change", "least_change_taken_as_resolved": "4%"}, "mean coordination number": {"bar": "missed, with an error in a change of 13% (15% among films), against a bar of 10% and 69% for predicting no change", "least_change_taken_as_resolved": "17%"}}}, "atoms_in_the_cell": {"Ca": 10, "N": 40, "O": 16, "Si": 33}, "density_g_per_cm3": 2.84, "youngs_modulus_gpa": 149.528, "mean_coordination": 4.488, "mean_bond_length_angstrom": 1.963, "formation_energy_ev_per_atom": -1.703, "static_dielectric_constant": 9.136, "refractive_index": 1.893, "tauc_gap_ev": 4.586, "bulk_modulus_gpa": 103.688, "shear_modulus_gpa": 59.353, "electronic_dielectric_constant": 3.486, "hse06_gap_between_levels_at_gamma_ev": 3.994, "failures": [], "structure_from_the_learned_potential": {"cubic_cell_side_angstrom": 10.79, "positions_angstrom": {"Ca": [[5.049, 7.483, 1.103], [10.443, 1.024, 0.093], [0.264, 8.641, 5.673], [5.907, 3.441, 2.368], [6.369, 2.089, 9.948], [4.79, 3.491, 6.37], [9.733, 2.864, 4.201], [4.332, 0.168, 1.6], [7.501, 8.698, 3.358], [2.923, 7.281, 3.347]], "N": [[7.322, 3.154, 8.076], [9.073, 9.293, 9.98], [10.091, 7.568, 8.518], [4.013, 3.049, 0.02], [8.662, 5.113, 9.752], [8.511, 5.638, 7.275], [0.331, 9.43, 2.161], [1.756, 4.975, 0.138], [8.982, 1.429, 6.288], [2.206, 1.063, 4.031], [2.399, 7.359, 5.696], [9.193, 7.365, 2.855], [1.065, 9.534, 10.303], [9.95, 4.865, 1.643], [8.064, 2.869, 0.834], [5.219, 10.207, 7.679], [3.892, 5.022, 2.112], [1.998, 9.301, 7.714], [2.562, 4.417, 6.331], [0.34, 4.856, 8.274], [10.542, 1.376, 2.607], [3.635, 6.698, 7.817], [7.102, 10.216, 5.365], [4.267, 2.986, 4.015], [3.051, 0.577, 9.123], [7.547, 1.717, 3.498], [9.476, 10.016, 4.255], [2.04, 3.149, 8.823], [8.593, 10.773, 1.482], [5.007, 0.303, 3.882], [0.839, 6.478, 2.725], [0.026, 7.211, 0.461], [9.728, 5.224, 4.658], [1.674, 3.316, 2.618], [5.191, 8.049, 9.673], [2.035, 0.686, 1.249], [9.518, 9.902, 7.053], [0.695, 2.397, 6.464], [3.424, 1.206, 6.198], [7.228, 8.743, 7.867]], "O": [[6.941, 8.673, 1.176], [6.012, 5.512, 8.5], [6.154, 1.308, 1.28], [5.442, 8.154, 5.902], [4.634, 2.143, 8.336], [5.35, 7.387, 3.433], [6.323, 1.799, 5.906], [6.687, 10.39, 10.05], [7.722, 3.811, 5.502], [0.34, 0.634, 8.586], [4.627, 5.722, 5.431], [4.299, 5.77, 10.422], [3.032, 8.898, 1.573], [10.496, 3.269, 10.409], [7.193, 6.352, 4.996], [0.743, 0.067, 5.996]], "Si": [[7.519, 4.791, 8.45], [7.838, 9.701, 0.333], [1.711, 9.816, 1.15], [8.754, 10.554, 5.656], [3.175, 5.927, 6.285], [10.568, 8.336, 10.05], [3.848, 1.351, 4.441], [7.668, 2.534, 6.574], [8.375, 5.334, 5.606], [9.74, 5.854, 8.457], [9.958, 10.613, 2.774], [6.268, 9.381, 6.574], [4.067, 0.662, 7.691], [6.472, 0.857, 4.493], [0.619, 5.716, 1.168], [0.962, 4.093, 9.7], [3.144, 3.826, 3.076], [3.336, 2.294, 9.473], [1.376, 3.756, 7.293], [1.66, 10.376, 8.932], [2.809, 8.044, 7.194], [6.002, 9.294, 8.985], [9.925, 5.859, 3.149], [4.825, 6.54, 9.056], [8.881, 8.886, 8.257], [1.765, 1.288, 5.657], [7.702, 1.47, 1.821], [3.452, 4.604, 0.48], [5.664, 6.878, 4.918], [10.6, 7.827, 2.08], [1.429, 1.639, 2.567], [9.153, 4.061, 0.335], [10.509, 0.886, 7.057]]}}, "structure_relaxed_by_dft": {"cubic_cell_side_angstrom": 10.782, "positions_angstrom": {"Ca": [[5.05, 7.434, 1.103], [10.437, 1.032, 0.108], [0.27, 8.654, 5.705], [5.903, 3.448, 2.35], [6.353, 2.08, 9.944], [4.804, 3.501, 6.344], [9.728, 2.83, 4.215], [4.34, 0.149, 1.59], [7.502, 8.678, 3.362], [2.912, 7.307, 3.353]], "N": [[7.331, 3.144, 8.093], [9.068, 9.273, 9.982], [10.094, 7.565, 8.5], [4.021, 3.045, 0.036], [8.673, 5.11, 9.741], [8.506, 5.631, 7.264], [0.337, 9.426, 2.164], [1.756, 4.97, 0.135], [8.968, 1.437, 6.293], [2.205, 1.077, 4.021], [2.371, 7.349, 5.702], [9.213, 7.363, 2.897], [1.066, 9.528, 10.291], [9.94, 4.853, 1.648], [8.066, 2.854, 0.816], [5.221, 10.206, 7.675], [3.885, 5.037, 2.11], [1.987, 9.315, 7.687], [2.568, 4.399, 6.307], [0.344, 4.85, 8.258], [10.535, 1.372, 2.606], [3.62, 6.686, 7.817], [7.096, 10.204, 5.35], [4.27, 2.989, 3.998], [3.057, 0.582, 9.116], [7.548, 1.73, 3.502], [9.475, 10.005, 4.262], [2.055, 3.162, 8.812], [8.589, 10.764, 1.49], [5.01, 0.312, 3.86], [0.836, 6.457, 2.732], [0.042, 7.208, 0.47], [9.692, 5.165, 4.645], [1.677, 3.321, 2.59], [5.192, 8.037, 9.673], [2.03, 0.694, 1.234], [9.512, 9.91, 7.059], [0.689, 2.394, 6.461], [3.423, 1.204, 6.185], [7.227, 8.74, 7.855]], "O": [[6.933, 8.663, 1.188], [6.006, 5.5, 8.486], [6.151, 1.306, 1.287], [5.427, 8.153, 5.897], [4.633, 2.16, 8.325], [5.331, 7.4, 3.424], [6.307, 1.781, 5.915], [6.69, 10.381, 10.044], [7.637, 3.824, 5.521], [0.343, 0.643, 8.587], [4.616, 5.722, 5.415], [4.296, 5.755, 10.405], [3.024, 8.891, 1.572], [10.497, 3.265, 10.398], [7.186, 6.365, 4.982], [0.735, 0.075, 5.977]], "Si": [[7.519, 4.787, 8.446], [7.835, 9.692, 0.34], [1.706, 9.814, 1.138], [8.742, 10.55, 5.657], [3.163, 5.918, 6.278], [10.57, 8.321, 10.043], [3.85, 1.354, 4.429], [7.65, 2.529, 6.583], [8.344, 5.325, 5.598], [9.74, 5.853, 8.437], [9.95, 10.601, 2.779], [6.261, 9.378, 6.564], [4.073, 0.671, 7.683], [6.471, 0.861, 4.487], [0.624, 5.702, 1.172], [0.967, 4.092, 9.687], [3.143, 3.83, 3.067], [3.34, 2.298, 9.473], [1.381, 3.752, 7.281], [1.665, 10.376, 8.928], [2.775, 8.025, 7.209], [6.0, 9.283, 8.977], [9.923, 5.839, 3.157], [4.822, 6.534, 9.043], [8.876, 8.879, 8.255], [1.765, 1.292, 5.647], [7.704, 1.47, 1.824], [3.447, 4.601, 0.48], [5.651, 6.883, 4.909], [10.605, 7.821, 2.094], [1.428, 1.645, 2.555], [9.152, 4.056, 0.333], [10.5, 0.89, 7.053]]}}, "run_times": ["melt and quench on the learned potential PET-MAD-S 1.6 (with VASP's single points, to correct its pressure), 6 runs (99 to 102 atoms): 6,704 to 11,057 s each on 4 vCPUs (AMD EPYC).", "r²SCAN+rVV10 relaxation in VASP, 6 runs (99 to 102 atoms): 343 to 1,139 s each on 16 vCPUs (AMD EPYC).", "r²SCAN response to a field in VASP, 4 runs (99 to 102 atoms): 960 to 1,255 s each on 16 vCPUs (AMD EPYC).", "r²SCAN+rVV10 force constants in VASP, 4 runs (99 to 102 atoms): 351 to 781 s each on 16 vCPUs (AMD EPYC).", "r²SCAN+rVV10 elastic constants in VASP, 6 runs (99 to 102 atoms): 613 to 1,090 s each on 16 vCPUs (AMD EPYC, Intel Xeon).", "HSE06 levels in VASP, 4 runs (99 to 102 atoms): 109 to 217 s each on 16 vCPUs (AMD EPYC, Intel Xeon).", "r²SCAN optical spectrum in VASP, 4 runs (99 to 102 atoms): 478 to 646 s each on 16 vCPUs (AMD EPYC, Intel Xeon)."]}